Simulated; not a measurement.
{"material": "amorphous Ti₅₆Ta₄₄ oxide", "family": "optical oxide films and glasses", "design": {"base": "Ta", "second": "Ti", "second_percent": 56, "third": null, "third_percent": 0, "fourth": null, "fourth_percent": 0}, "nominal_atomic_percent": {"O": 68.94, "Ta": 13.66, "Ti": 17.39}, "method": "One cell of this glass, which learned potentials quenched from the melt and DFT then relaxed. One cell's values scatter about the glass's. Springs kept the hot anions from pairing. So fast a quench leaves more disorder than a real glass has, and the composition may really crystallise or unmix. VASP then calculated the cells in r²SCAN+rVV10 at one k-point, without spin. A cell counts as relaxed if no force is over 0.15 eV/Å. A learned potential proposes how the ions follow a strain or a field, and directions in which it slides are pinned. That can leave one cell's modulus a fifth too high. The moduli are Voigt's averages, an upper bound. Neighbours are counted within 1.32 times the cation's usual distance to its three nearest anions, and their means are over the cations. The mean bond length averages each kind of bond's median. The formation energy is from the elements' crystals and molecules, whose runs had their own cutoff and k-meshes, with no correction. The electrons' responses are plain r²SCAN's. The spectrum is of independent electrons on a finer mesh, with the empty bands raised by HSE06's shift. Tauc's line is fitted where α is 30,000 to 200,000 per cm, and no gap is given where it ends well below the cells' lowest transitions. The index is at 633 nm, from ε∞ in a finite field, with that spectrum's dispersion.", "check_against_measurements": {"summary": "Against measurements on dense films and bulk glasses of oxides and oxynitrides, this method's mean error, and its root-mean-square error in a change, were: density 1% low and 5% (45 cases); Young's modulus 18% low and 21% (29 cases); index 1% high and 3% (34 cases); dielectric constant κ 3% low and 37% (76 cases); Tauc gap 13% low and 23% (31 cases, and 1 with no value). Over amorphous materials of all sorts, they were 1% high and 2% for 50 bond lengths, and 1% high and 13% for 53 coordination numbers. No formation energy or thermal conductivity was compared.", "properties": {"density": {"bar": "met", "least_change_taken_as_resolved": "12%"}, "Young's modulus": {"bar": "missed, with an error in a change of 21% (23% among films), against a bar of 11% and 64% for predicting no change", "least_change_taken_as_resolved": "26%"}, "refractive index": {"bar": "missed, with an error in a change of 4.1% among films, against a bar of 3.5% and 19% for predicting no change", "least_change_taken_as_resolved": "7%"}, "dielectric constant κ": {"bar": "missed, with an error in a change of 37% (45% among films), against a bar of 15% and 90% for predicting no change", "least_change_taken_as_resolved": "57%"}, "Tauc gap": {"bar": "missed, with an error in a change of 23%, against a bar of 9% and 39% for predicting no change", "least_change_taken_as_resolved": "26%"}, "mean bond length": {"bar": "missed, with an error in a change of 2.7% among films, against a bar of 2% and 22% for predicting no change", "least_change_taken_as_resolved": "4%"}, "mean coordination number": {"bar": "missed, with an error in a change of 13% (15% among films), against a bar of 10% and 69% for predicting no change", "least_change_taken_as_resolved": "17%"}}}, "atoms_in_the_cell": {"O": 71, "Ta": 14, "Ti": 18}, "density_g_per_cm3": 5.861, "youngs_modulus_gpa": 105.981, "mean_coordination": 5.719, "mean_bond_length_angstrom": 1.959, "formation_energy_ev_per_atom": -3.162, "bulk_modulus_gpa": 87.902, "shear_modulus_gpa": 40.791, "failures": [], "structure_from_the_learned_potential": {"cubic_cell_side_angstrom": 10.878, "positions_angstrom": {"O": [[0.884, 9.226, 4.945], [0.854, 4.66, 0.262], [1.664, 5.0, 8.36], [1.038, 2.611, 2.207], [9.141, 1.323, 2.193], [5.249, 10.675, 0.706], [5.26, 5.977, 10.866], [1.868, 0.876, 5.188], [10.064, 5.109, 4.769], [5.436, 1.833, 5.21], [3.349, 6.878, 9.05], [5.095, 8.289, 7.607], [6.523, 0.405, 3.194], [10.848, 6.966, 7.114], [1.926, 2.045, 10.003], [5.209, 0.105, 6.784], [6.142, 9.108, 4.957], [7.913, 7.014, 3.21], [9.333, 2.148, 6.71], [1.114, 2.025, 7.634], [7.806, 0.006, 10.718], [9.504, 5.53, 9.435], [9.361, 8.501, 9.252], [8.223, 10.692, 5.451], [9.933, 4.34, 2.241], [4.985, 6.417, 3.069], [8.023, 2.351, 4.47], [8.677, 5.203, 6.792], [8.759, 8.047, 6.238], [9.053, 9.554, 3.25], [7.325, 6.856, 8.16], [4.796, 4.583, 4.888], [4.053, 0.324, 3.402], [0.457, 10.096, 9.271], [2.9, 8.623, 3.033], [10.796, 2.886, 4.894], [3.263, 10.75, 8.706], [0.005, 0.568, 0.445], [10.772, 8.975, 0.884], [2.232, 8.799, 7.376], [9.26, 0.755, 9.084], [0.925, 7.064, 9.578], [1.304, 10.454, 2.514], [10.33, 10.571, 6.744], [3.537, 1.809, 1.222], [5.987, 8.35, 10.067], [6.745, 6.822, 5.469], [3.107, 4.141, 10.089], [9.131, 3.056, 10.804], [7.018, 1.37, 8.215], [2.454, 9.725, 0.228], [9.126, 6.406, 0.971], [5.313, 5.367, 8.083], [6.41, 2.059, 0.402], [1.888, 4.874, 3.851], [2.678, 3.629, 6.443], [10.332, 0.48, 4.272], [2.793, 6.943, 0.833], [3.389, 4.377, 1.69], [7.274, 3.702, 9.171], [7.694, 4.713, 4.439], [5.735, 3.0, 2.723], [6.693, 3.451, 6.546], [2.731, 6.414, 6.163], [3.721, 9.715, 5.426], [9.978, 7.567, 4.211], [4.259, 2.534, 8.161], [0.53, 7.2, 2.255], [7.527, 9.706, 7.68], [6.104, 8.624, 2.169], [8.468, 8.877, 0.838]], "Ta": [[2.333, 10.159, 4.162], [9.844, 9.399, 5.029], [9.856, 4.745, 0.4], [7.774, 1.977, 9.998], [9.294, 6.943, 8.263], [9.591, 7.824, 2.167], [1.781, 8.536, 1.536], [9.73, 10.075, 10.412], [1.771, 7.041, 7.654], [5.226, 1.314, 1.819], [6.614, 9.378, 0.53], [2.473, 3.236, 8.396], [6.232, 3.502, 4.444], [0.26, 1.347, 6.107]], "Ti": [[8.349, 0.7, 3.687], [6.755, 8.331, 6.671], [9.028, 3.64, 5.568], [6.228, 7.588, 3.683], [5.179, 6.812, 9.186], [2.396, 3.138, 0.748], [0.303, 4.128, 3.555], [8.643, 6.428, 4.967], [7.013, 4.812, 7.816], [0.069, 1.028, 2.209], [4.264, 5.915, 1.485], [5.58, 1.908, 7.159], [1.865, 0.085, 9.893], [2.061, 5.87, 10.194], [3.043, 4.876, 5.275], [5.276, 10.82, 4.765], [3.872, 9.685, 7.381], [8.482, 0.306, 7.37]]}}, "structure_relaxed_by_dft": {"cubic_cell_side_angstrom": 10.868, "positions_angstrom": {"O": [[0.886, 9.229, 4.947], [0.845, 4.657, 0.273], [1.651, 4.996, 8.329], [1.037, 2.606, 2.206], [9.132, 1.288, 2.177], [5.226, 10.664, 0.72], [5.253, 5.981, 10.843], [1.885, 0.887, 5.179], [10.059, 5.093, 4.767], [5.462, 1.829, 5.201], [3.338, 6.877, 9.041], [5.072, 8.277, 7.583], [6.517, 0.396, 3.19], [10.847, 6.965, 7.083], [1.923, 2.064, 10.006], [5.213, 0.099, 6.776], [6.144, 9.096, 4.956], [7.914, 7.021, 3.231], [9.326, 2.149, 6.711], [1.113, 1.993, 7.639], [7.798, 0.003, 10.703], [9.478, 5.517, 9.433], [9.356, 8.502, 9.238], [8.195, 10.71, 5.454], [9.908, 4.314, 2.245], [5.001, 6.362, 3.085], [8.036, 2.368, 4.447], [8.675, 5.227, 6.787], [8.763, 8.048, 6.236], [9.034, 9.549, 3.27], [7.318, 6.875, 8.153], [4.793, 4.569, 4.935], [4.054, 0.335, 3.408], [0.462, 10.089, 9.256], [2.927, 8.616, 3.033], [10.796, 2.883, 4.893], [3.258, 10.78, 8.696], [0.019, 0.569, 0.434], [10.76, 8.964, 0.895], [2.218, 8.816, 7.379], [9.251, 0.763, 9.083], [0.9, 7.033, 9.551], [1.299, 10.437, 2.517], [10.314, 10.554, 6.735], [3.516, 1.806, 1.24], [5.966, 8.359, 10.037], [6.75, 6.815, 5.479], [3.1, 4.147, 10.053], [9.124, 3.042, 10.799], [7.008, 1.365, 8.207], [2.449, 9.697, 0.209], [9.086, 6.394, 0.988], [5.311, 5.369, 8.055], [6.402, 2.052, 0.416], [1.894, 4.868, 3.822], [2.642, 3.628, 6.413], [10.317, 0.483, 4.275], [2.793, 6.937, 0.823], [3.378, 4.394, 1.651], [7.271, 3.697, 9.151], [7.69, 4.73, 4.448], [5.714, 3.014, 2.721], [6.714, 3.443, 6.536], [2.753, 6.417, 6.166], [3.72, 9.709, 5.435], [9.997, 7.556, 4.211], [4.253, 2.537, 8.134], [0.528, 7.177, 2.244], [7.519, 9.697, 7.678], [6.096, 8.575, 2.152], [8.464, 8.888, 0.847]], "Ta": [[2.348, 10.156, 4.156], [9.842, 9.378, 5.039], [9.832, 4.739, 0.4], [7.758, 1.972, 9.991], [9.306, 6.935, 8.247], [9.574, 7.816, 2.164], [1.789, 8.517, 1.536], [9.718, 10.058, 10.413], [1.776, 7.047, 7.653], [5.214, 1.319, 1.846], [6.591, 9.378, 0.524], [2.464, 3.229, 8.367], [6.23, 3.515, 4.445], [0.269, 1.346, 6.087]], "Ti": [[8.344, 0.691, 3.693], [6.743, 8.311, 6.69], [9.024, 3.627, 5.565], [6.213, 7.568, 3.69], [5.171, 6.814, 9.161], [2.381, 3.124, 0.747], [0.304, 4.123, 3.543], [8.653, 6.421, 4.971], [7.012, 4.813, 7.8], [0.07, 1.019, 2.204], [4.271, 5.922, 1.478], [5.582, 1.903, 7.144], [1.855, 0.089, 9.891], [2.061, 5.84, 10.18], [3.031, 4.887, 5.261], [5.293, 10.8, 4.771], [3.853, 9.692, 7.388], [8.486, 0.302, 7.37]]}}, "run_times": ["melt and quench on the learned potential PET-MAD-S 1.6 (with VASP's single points, to correct its pressure), 6 runs (100 to 103 atoms): 5,602 to 8,747 s each on 4 vCPUs (AMD EPYC).", "r²SCAN+rVV10 relaxation in VASP, 6 runs (100 to 103 atoms): 804 to 8,308 s each on 16 vCPUs (AMD EPYC, Intel Xeon).", "r²SCAN response to a field in VASP, 4 runs (100 to 103 atoms): 965 to 2,512 s each on 16 vCPUs (AMD EPYC, Intel Xeon).", "r²SCAN+rVV10 force constants in VASP, 4 runs (100 to 103 atoms): 525 to 938 s each on 16 vCPUs (AMD EPYC, Intel Xeon).", "r²SCAN+rVV10 elastic constants in VASP, 5 runs (100 to 103 atoms): 975 to 1,702 s each on 16 vCPUs (AMD EPYC).", "HSE06 levels in VASP, 4 runs (100 to 103 atoms): 255 to 347 s each on 16 vCPUs (AMD EPYC).", "r²SCAN optical spectrum in VASP, 4 runs (100 to 103 atoms): 924 to 1,080 s each on 16 vCPUs (AMD EPYC).", "r²SCAN+rVV10 elastic constants in VASP, with no result: 1,097 s on 16 vCPUs (AMD EPYC)."]}